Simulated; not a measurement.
{"formula": "KTcH2Br8", "space_group": "P-1", "property": "band gap", "method": {"name": "HSE06, without phonons or spin–orbit coupling", "program": "dft", "known_error": "In our one test on a magnet of a 4d or 5d metal HSE06's gap was about 2 eV wider than the measured one, and in 44 magnetic insulators of 3d metals it missed by 0.7 eV on average."}, "notes": ["Whether the gap is direct is judged in the zone of the magnetic cell, which is twice as large as the crystal's primitive cell and folds its bands.", "The remaining notes are on the crystal's structure and ground state.", "r²SCAN+rVV10 can choose the wrong magnetic order, or give one to a crystal that really has none."], "structure": {"cell": {"a": 6.318, "b": 7.588, "c": 7.934, "alpha": 70.36, "beta": 85.97, "gamma": 86.06}, "sites": [["K", "1a", 0, 0, 0], ["Tc", "1g", 0, 0.5, 0.5], ["H", "2i", 0.3158, 0.306, 0.1574], ["Br", "2i", 0.1306, 0.5578, 0.1786], ["Br", "2i", 0.1517, 0.1721, 0.5789], ["Br", "2i", 0.3398, 0.6097, 0.563], ["Br", "2i", 0.422, 0.1348, 0.1409]], "relaxed_in": "r²SCAN+rVV10", "starting_structure": "a calculated one from the Alexandria database"}, "values": {"band_gap_eV": 1.38, "gap_type": "indirect, but nearly direct", "least_direct_gap_eV": 1.4}, "ground_state": {"method": "r²SCAN+rVV10", "program": "dft", "energy_above_hull_meV_per_atom": 68, "band_gap_eV": 0.54, "magnetic_order": "antiferromagnetic"}, "run_times": {"this_property": ["HSE06 single point with band energies (24 atoms, 12 k-points, bands at 7 k-points, spin-polarised): 62 s on 32 vCPUs (Intel Xeon)."]}}